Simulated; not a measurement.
{"formula": "BaAu6Ga", "space_group": "R-3m", "property": "Bader charges", "method": {"name": "r²SCAN, with Bader's analysis of the density", "program": "our DFT code", "known_error": "In our tests on over 100 crystals, our DFT code's and VASP's mean charges of an element differed by 0.01 e in the median, and by about 0.3 e at most, in perchlorates, where our DFT code's match a calculation with all the electrons."}, "notes": ["A Bader charge is not an oxidation state: in a salt it's usually smaller, and in an alloy it also counts how the atoms share the space.", "Our own script averages the atoms' charges, and gives any maximum of the density on a bond between two like atoms of a non-metal or metalloid to those atoms.", "Electrons between the atoms, as in an electride, count as an atom's unless the density has a maximum there.", "The values leave out spin–orbit coupling."], "structure": {"cell": {"a": 6.914, "c": 13.107}, "sites": [["Ba", "3a", 0, 0, 0], ["Au", "18h", 0.1326, 0.8674, 0.2304], ["Ga", "3b", 0, 0, 0.5]], "relaxed_in": "r²SCAN", "starting_structure": "a calculated one from the Alexandria database"}, "values": {"mean_charges_e": {"Ba": 1.45, "Au": -0.38, "Ga": 0.82}, "mean_basin_volumes_Å3": {"Ba": 25.6, "Au": 23.7, "Ga": 13.0}}, "ground_state": {"method": "r²SCAN", "program": "our DFT code", "energy_above_hull_meV_per_atom": 48, "magnetic_order": "none"}, "run_times": {"this_property": ["Our DFT code, r²SCAN single point with Bader charges (8 atoms, 676 k-points): 32 s on 4 vCPUs (AMD EPYC)."]}}